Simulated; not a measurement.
{"formula": "Ti2Zn5Ge", "space_group": "Pbam", "property": "orbital make-up of the electronic states", "method": {"name": "r²SCAN, with Löwdin's projections of the states", "program": "our DFT code", "known_error": "In our tests on 61 crystals, our DFT code and VASP agreed within 0.05 eV on a centre and 1 point on a share nine times in ten, but another choice of orbitals often changes a share by 10 to 60% of itself, and typically moves a centre by 0.1 eV, or by 0.3 for an early metal's d and 0.7 for a metal's p."}, "notes": ["Our DFT code projects the states on free atoms' orbitals, made orthogonal by Löwdin's method, and our own script averages over energy, so counts and shares are approximate.", "A shell's centre is the mean energy of the middle 80% of its filled states, over all its element's atoms, and its marks are the means around their 10% and 90% points. Its count includes its share of the bonds, so a formally empty shell has one too.", "In our tests against measurement (in arXiv:1505.05245 and arXiv:2007.11150), r²SCAN put the d states of Zn and Cd 1.6 to 3.2 eV too high.", "Energies are from the Fermi level, and states are counted down to −17 eV. A shell may have gaps between its marks, so its centre is a mean and needn't be a level. Weight in a distant band can pull a mark far out, and the centre too.", "Densities of states are of both spins, and are converged to about 5%, except beside narrow peaks and in dips. Those at the Fermi level are averaged over about 0.1 eV, so beside a steep edge they take in its tail.", "The rest of the states lies in shells that aren't named, such as most elements' outer s, or in no orbital, as between the atoms. Most metals' empty p shells aren't projected on, so their neighbours' counts and shares take in part of that weight."], "values": {"filled_shells": {"Ti 3d": {"electrons_per_atom": 3.4, "centre_eV": -1.61, "lower_mark_eV": -5.3, "upper_mark_eV": -0.4}, "Zn 3d": {"electrons_per_atom": 10.0, "centre_eV": -7.54, "lower_mark_eV": -8.0, "upper_mark_eV": -7.0}, "Ge 4s": {"electrons_per_atom": 1.6, "centre_eV": -9.12, "lower_mark_eV": -10.9, "upper_mark_eV": -4.6}, "Ge 4p": {"electrons_per_atom": 3.5, "centre_eV": -3.68, "lower_mark_eV": -7.5, "upper_mark_eV": -1.4}}, "states_at_the_fermi_level_per_eV_per_atom": 0.38, "mean_states_per_eV_per_atom_in_ranges_from_the_fermi_level": {"−1.5 to 0 eV": 0.5, "−0.3 to 0 eV": 0.31, "0 to 0.3 eV": 0.39, "0 to 1.5 eV": 0.41}, "shares_at_the_fermi_level_percent": {"Ti 3d": 75, "Ge 4p": 3, "Zn 3d": 2, "the rest": 21}, "states_at_the_fermi_level_per_eV_per_atom_of_its_element": {"Ti 3d": 1.15, "Zn 3d": 0.01, "Ge 4s": 0.004, "Ge 4p": 0.078}}, "structure": {"cell": {"a": 5.533, "b": 11.059, "c": 3.815}, "sites": [["Ti", "4g", 0.2255, 0.3835, 0], ["Zn", "2b", 0, 0, 0.5], ["Zn", "4g", 0.2221, 0.135, 0], ["Zn", "4h", 0.0212, 0.7552, 0.5], ["Ge", "2d", 0, 0.5, 0.5]], "relaxed_in": "r²SCAN", "starting_structure": "a calculated one from the Alexandria database"}, "ground_state": {"method": "r²SCAN", "program": "our DFT code", "energy_above_hull_meV_per_atom": 0, "magnetic_order": "none"}, "notes_on_the_results": {"notes": ["Within 1.5 eV of the Fermi level the density of states, per eV and atom and averaged over about 0.1 eV, is highest (0.91) at the upper end of that range. Within 1.5 eV of the Fermi level it is lowest (0.26) at +0.80 eV."]}, "run_times": {"this_property": ["Our DFT code, r²SCAN single point with density of states (16 atoms, 252 k-points, 1,224-point k-mesh for the density of states): 43 s on 16 vCPUs (AMD EPYC)."]}}